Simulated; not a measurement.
{"formula": "Y3Sb2Se", "space_group": "P-3m1", "property": "relaxed structure and formation energy", "method": {"name": "r²SCAN+rVV10", "program": "dft"}, "notes": ["A learned potential took the relaxation's first steps, and DFT finished it. No distortion of lower symmetry was looked for, except any that an order of spins or orbitals brings, so the crystal may be unstable against one.", "The values with spin–orbit coupling rest on a further run, with no atom moved. All the others leave it out.", "The hull is built from a list of measured and predicted phases of these elements, in the same method. Most of those were relaxed by a learned potential and then loosely by DFT, which in a few left the potential's cell as it was.", "In our tests the cohesive energies of 22 transition metals missed by 0.4 eV per atom on average, and a compound carries its elements' errors in proportion.", "The states at the Fermi level are averaged over about 0.1 eV.", "A label such as Y1 counts that element's sites, in the structure's order.", "The formation energy is relative to hcp Y (ferromagnetic in r²SCAN+rVV10, unlike the real metal; the moments lower that metal by about 40 meV per Y atom), rhombohedral Sb and trigonal Se."], "structure": {"cell": {"a": 4.275, "c": 10.446}, "sites": [["Y", "1a", 0, 0, 0], ["Y", "2d", "1/3", "2/3", 0.3422], ["Sb", "2d", "1/3", "2/3", 0.8264], ["Se", "1b", 0, 0, 0.5]], "relaxed_in": "r²SCAN+rVV10", "before_relaxation": {"source": "a calculated one from the Open Quantum Materials Database", "space_group": "P-3m1", "cell": {"a": 4.292, "c": 10.493}, "sites": [["Y", "1a", 0, 0, 0], ["Y", "2d", "1/3", "2/3", 0.3427], ["Sb", "2d", "1/3", "2/3", 0.8273], ["Se", "1b", 0, 0, 0.5]]}}, "values": {"formation_energy_eV_per_atom": -1.625, "energy_above_hull_meV_per_atom": 10, "cohesive_energy_eV_per_atom": 5.18, "band_gap_eV": 0.0, "states_at_fermi_level_per_eV_per_atom": 0.28, "unenhanced_sommerfeld_coefficient_mJ_per_K2_per_mol_of_atoms": 0.65, "density_g_per_cm3": 5.92, "volume_Å3_per_atom": 27.56, "magnetic_order": "none", "formation_energy_with_spin_orbit_eV_per_atom": -1.625, "band_gap_with_spin_orbit_eV": 0.0, "states_at_fermi_level_with_spin_orbit_per_eV_per_atom": 0.28, "dimensions_of_bonding": 3, "is_polar": false, "nearest_neighbours_Å": {"Y–Se": 2.97, "Y–Sb": 3.03}, "neighbours": {"Y1": "6 Sb at 3.06 Å [octahedron]", "Y2": "3 Se at 2.97 Å and 3 Sb at 3.03 Å", "Sb": "6 Y (3 at 3.03 and 3 at 3.06 Å) [octahedron]", "Se": "6 Y at 2.97 Å [SeY₆ octahedron]"}, "lowest_mixture_of_other_formulas": [{"formula": "Y6Sb5Se", "space_group": "C2/m", "share_of_atoms": 0.8, "formation_energy_eV_per_atom": -1.53, "structure_is_from": "Alexandria"}, {"formula": "YSe", "space_group": "Fm-3m", "share_of_atoms": 0.2, "formation_energy_eV_per_atom": -2.041, "structure_is_from": "the Materials Project"}], "energy_above_that_mixture_meV_per_atom": 7}, "notes_on_the_results": {"notes": ["Through its 3 Se, Y2 shares edges with 3 Y, and corners with 9 Y (Y–Se–Y 92 to 180°). That count leaves out Sb.", "The crystal lies 10 meV per atom above another structure of this formula, one from OQMD in space group Immm. That structure has a formation energy of −1.634 eV per atom and 27.6 Å³ per atom, and is listed with 6 atoms in its primitive cell. On its own mesh of k-points, that structure's gap is zero in r²SCAN+rVV10.", "No lower state came from starting with parallel spins."], "on_the_method": {"known_error": "On compounds with a large volume per atom in our tests, it missed measured formation enthalpies by 0.06 eV per atom and volumes by 1.7% on average. Its competing phases and elements may have used any of our builds. Put on one zero, their energies agreed within 0.13 meV per atom in nine of ten, but about one magnetic run in fifty ended in another state."}}, "run_times": {"relaxation_and_ground_state": ["The learned potential PET-MAD, first guess at the structure, which DFT may not use (6 atoms): 13 s on 4 vCPUs (AMD EPYC).", "r²SCAN+rVV10 single point, 5 runs (6 atoms): from 9 s (243 k-points, light settings) to 14 s (576 k-points) on 4 vCPUs (AMD EPYC), summing to 56 s.", "r²SCAN+rVV10 relaxation (6 atoms, 243 k-points, 4 steps): 6 s on 16 vCPUs (AMD EPYC).", "r²SCAN+rVV10 single point with band energies (6 atoms, 243 k-points, bands at 139 k-points): 9 s on 16 vCPUs (AMD EPYC).", "r²SCAN+rVV10 single point with density of states (6 atoms, 144 k-points, 1,152-point k-mesh for the density of states): 11 s on 4 vCPUs (AMD EPYC).", "r²SCAN+rVV10+SOC single point with density of states (6 atoms, 144 k-points, 1,152-point k-mesh for the density of states): 14 s on 16 vCPUs (AMD EPYC).", "Together these used 13 vCPU-minutes."]}}